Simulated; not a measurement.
{"subject": "Diffusion of one Al adatom at a B step (with a triangular microfacet) of Co(0001)", "series": ["Adatoms at a B step (with a triangular microfacet) of Co(0001), in which the adatom changes", "Al adatoms at a B step (with a triangular microfacet) of metals' close-packed faces, in which the substrate's metal changes"], "substrate": "The cell has Co₁₀₈ and one adatom, in 7.55 × 17.90 Å at 90°, and is 24.6 Å high. It was cut from the hcp crystal (a = 2.516 Å in RPBE, and r²SCAN+rVV10's c/a of 1.626), with close-packed rows along x, and its lowest 54 atoms are held. The slab is the vicinal (1 0 -1 8) face, whose straight steps have no kinks and lie only four or five rows apart. In RPBE the slab's moments of over 0.3 μB are all parallel. The clean slab was relaxed in each semilocal method, also from one random shake, which found nothing lower by over 0.02 eV. No other reconstruction was tried, whatever the real face does.", "method": {"RPBE": "Plane-wave PAW in the DFT code, with a cutoff of 420 eV (the middle of a smooth one), 4 × 2 k-points shifted off Γ, Gaussian smearing of 0.15 eV extrapolated to zero, and a dipole correction. Spin is collinear, with a free moment. Each site and saddle is converged to 0.03 eV/Å on DFT's own forces, and each saddle's DFT curvature along its path is negative or nearly zero, unless a doubt says otherwise. Forces had an SCF tolerance of 1e-6 eV an atom, which is looser than the default. Each energy had the default, and the program's search for lower electronic states. In a magnetic slab that search keeps the order of the slab's moments.", "r²SCAN+rVV10": "Converged in the same way at its own lattice constant (-2.1%), with a cutoff of 510 eV. RPBE's points didn't give its barriers, so it had a search of its own, from those paths.", "search": "The learned potential PET-OMat-S v1.0.0, corrected to this case's 46 RPBE points, proposed the structures. From 16 unlike places it found 6 sites and traced 6 paths between sites, and 1 exchange with one surface atom, of which DFT followed the lowest if it came within about 0.6 eV of the hops. Every energy here is DFT's, but which sites a saddle joins, and the stability of each point in other directions, rest on that corrected potential.", "left_out": "The energies have no zero-point or thermal part, and no spin–orbit coupling. The cell is neutral, and the surface has no defects but those named."}, "known_errors": ["Against 5 measured barriers along steps, r²SCAN+rVV10's median error is 35% (0.27 eV), and against 10 measured Ehrlich–Schwoebel barriers it is 0.15 eV (120% of their mean size), with 0.68 eV the worst. PBEsol's are 39% and 136%, and RPBE's 30% and 98%. Always guessing the median measured value would err by 18% and 0.05 eV (44%), so both miss our marks. It was noticed afterwards that one measured descent probably counts from a trap at the step's brink. Counted so, r²SCAN+rVV10's median error falls to 0.10 eV (85%), which still misses. Real steps have kinks, at which descent can be easier. On flat faces, mostly of metals, r²SCAN+rVV10's barriers have a median error of 26% against 87 measurements, which misses our mark of 20%.", "Against 26 measured adsorption energies of metal atoms, nearly all on metals, r²SCAN+rVV10's median error is 26% (0.53 eV; always guessing the measured median gives 15%), and it binds too strongly in 21. That misses our mark of 10%.", "A harder search from other starts, begun on another potential, was made for 7 random cases of this sort (1 slower one had not ended, and may do worse). It changed none of 27 barriers by over 0.03 eV, and 1 more had a value in only one of the searches. Rearranged structures are only met by chance, and it met one over 0.1 eV below the usual search's lowest in none of those cases.", "In 4 random cases at steps, one more layer with a finer k-mesh and more vacuum changed barriers by a mean of 0.02 eV (4% of their mean size) and at most 0.05 eV, and adsorption energies by a mean of 0.01 eV (1% or less of their mean size) and at most 0.01 eV. It changed one case's Ehrlich–Schwoebel barriers by more, from +0.09 to -0.06 eV by a hop, and from -0.07 to -0.16 by exchange. Wider terraces weren't tried. "], "meanings": "An adsorption energy is from the clean slab and the free atom, and is negative where the atom binds. The terrace's hop runs along the step, between the first and second rows behind the edge's own. A barrier for descending counts from the lowest site at the brink, or from the terrace's if the brink has none. An Ehrlich–Schwoebel barrier is the descent's saddle less that of the terrace's hop. In an exchange the adatom takes the place of an atom of the edge, and pushes it out to the step's foot. Exchange on the terrace and along the foot isn't covered, though on some (100) faces it is the terrace's easier move.", "energies_eV": {"barrier for hopping on the terrace": {"RPBE": 0.049, "r²SCAN+rVV10": 0.133}, "barrier for hopping along the step's foot": {"RPBE": 0.195, "r²SCAN+rVV10": 0.183}, "barrier for descending by a hop": {"RPBE": 0.58, "r²SCAN+rVV10": 0.593}, "Ehrlich–Schwoebel barrier, by a hop": {"RPBE": 0.53, "r²SCAN+rVV10": 0.565}, "barrier for descending by exchange": {"RPBE": 0.382, "r²SCAN+rVV10": 0.114}, "Ehrlich–Schwoebel barrier, by exchange": {"RPBE": 0.332, "r²SCAN+rVV10": 0.086}, "energy at the step's foot, from the terrace": {"RPBE": -0.572, "r²SCAN+rVV10": -0.632}, "adsorption energy at the step's foot": {"RPBE": -3.81, "r²SCAN+rVV10": -4.52}}, "rates_per_second": {"about": "At 25, 100, 250 and 400 °C, for crossing one copy of that saddle from the site that its barrier counts from, by transition-state theory with no tunnelling or recrossing. Every method takes RPBE's prefactors, which treat the adatom alone, on a held slab, as a quantum harmonic oscillator. The prefactors haven't been checked against measurements, and an error of 0.1 eV in a barrier changes a rate 49-fold at 25 °C and 5.6-fold at 400 °C.", "hopping on the terrace": {"prefactor": "2.2e12, 2.2e12, 2.2e12, 2.2e12 (from vibrations of 3.0, 3.4 and 8.1 THz at the site, and 4.7 and 8.1 THz across the saddle)", "RPBE": "3.3e11, 4.8e11, 7.4e11, 9.5e11", "r²SCAN+rVV10": "1.2e10, 3.5e10, 1.2e11, 2.2e11"}, "hopping along the step's foot": {"prefactor": "3.3e12, 3.3e12, 3.3e12, 3.3e12 (from vibrations of 4.1, 6.5 and 7.3 THz at the site, and 7.1 and 8.4 THz across the saddle)", "RPBE": "1.7e9, 7.7e9, 4.4e10, 1.1e11", "r²SCAN+rVV10": "2.6e9, 1.1e10, 5.7e10, 1.4e11"}, "descending by a hop": {"prefactor": "2.8e12, 2.8e12, 2.8e12, 2.8e12 (from vibrations of 3.0, 3.4 and 8.1 THz at the site, and 4.1 and 7.2 THz across the saddle)", "RPBE": "4.5e2, 4.1e4, 7.3e6, 1.3e8", "r²SCAN+rVV10": "2.7e2, 2.8e4, 5.4e6, 1.0e8"}, "descending by exchange": {"prefactor": "2.2e12, 2.2e12, 2.2e12, 2.2e12 (assumed to be that for hopping on the terrace, so these rates may be tenfold off or more)", "note": "The barrier is under 3 kT from 250 °C in r²SCAN+rVV10. The motion is then no longer by separate hops, and the rate is only a scale.", "RPBE": "7.7e5, 1.5e7, 4.6e8, 3.0e9", "r²SCAN+rVV10": "2.6e10, 6.3e10, 1.8e11, 3.1e11"}}, "sites_and_saddles_in_RPBE": {"terrace site": {"nearest_neighbours_A": "2 Co at 2.41, 1 Co at 2.44", "distance_beyond_the_edge's_row_A": -2.8, "height_over_the_edge's_row_A": 1.99, "most_displaced_atom_of_the_slab": "Co, by 0.04 Å", "adatom's_Bader_charge_e": 0.82, "adatom's_Hirshfeld_moment_muB_along_the_top_layer's": 0.01, "change_in_the_work_function_eV": -0.16, "atoms_around_the_adatom_A": "Al 0.00 0.00 0.00; Co 1.29 1.11 -1.71; Co -1.29 1.11 -1.71; Co 0.00 -1.04 -2.21; Co 0.00 3.16 -1.30; Co 2.50 -1.01 -2.19; Co -2.50 -1.01 -2.19; Co 0.00 2.27 -3.48; Co 1.26 0.14 -3.97; Co -1.26 0.14 -3.97"}, "saddle on the terrace": {"energy_over_the_terrace_site_eV": 0.049, "nearest_neighbours_A": "1 Co at 2.34, 1 Co at 2.36, 1 Co at 2.69", "distance_beyond_the_edge's_row_A": -3.29, "height_over_the_edge's_row_A": 1.97, "most_displaced_atom_of_the_slab": "Co, by 0.09 Å", "adatom's_Bader_charge_e": 0.82, "adatom's_Hirshfeld_moment_muB_along_the_top_layer's": -0.02, "change_in_the_work_function_eV": -0.16, "adatom's_rough_share_of_the_motion_along_the_path": 0.98, "atoms_around_the_adatom_A": "Al 0.00 0.00 0.00; Co -0.48 1.64 -1.61; Co 0.86 -0.59 -2.12; Co -1.68 -0.55 -2.03; Co 2.03 1.52 -1.54; Co -2.96 1.56 -1.58; Co -0.43 -2.66 -2.56; Co -0.44 0.61 -3.83; Co 0.81 3.66 -1.18; Co 3.35 -0.54 -2.08"}, "saddle of the descent by a hop": {"energy_over_the_terrace_site_eV": 0.58, "nearest_neighbours_A": "2 Co at 2.39", "distance_beyond_the_edge's_row_A": 1.05, "height_over_the_edge's_row_A": 1.69, "most_displaced_atom_of_the_slab": "Co, by 0.05 Å", "adatom's_Bader_charge_e": 0.72, "adatom's_Hirshfeld_moment_muB_along_the_top_layer's": -0.15, "change_in_the_work_function_eV": -0.1, "adatom's_rough_share_of_the_motion_along_the_path": 0.98, "atoms_around_the_adatom_A": "Al 0.00 0.00 0.00; Co 1.30 -0.64 -1.89; Co -1.31 -0.64 -1.89; Co 0.00 -2.69 -2.29; Co 0.00 0.60 -3.52; Co 3.77 -0.61 -1.85"}, "saddle of the descent by exchange": {"energy_over_the_terrace_site_eV": 0.382, "nearest_neighbours_A": "1 Co at 2.36, 1 Co at 2.41, 1 Co at 2.45", "distance_beyond_the_edge's_row_A": -0.83, "height_over_the_edge's_row_A": 1.67, "most_displaced_atom_of_the_slab": "Co, by 0.76 Å", "adatom's_Bader_charge_e": 0.84, "adatom's_Hirshfeld_moment_muB_along_the_top_layer's": -0.08, "change_in_the_work_function_eV": -0.08, "adatom's_rough_share_of_the_motion_along_the_path": 0.21, "atoms_around_the_adatom_A": "Al 0.00 0.00 0.00; Co -0.10 1.94 -1.34; Co 1.21 -0.94 -1.86; Co -1.33 -0.90 -1.84; Co 2.35 1.15 -1.39; Co -2.54 1.17 -1.40; Co -0.08 0.31 -3.57; Co -0.08 -3.01 -2.34; Co 1.22 2.43 -3.18"}, "site at the step's foot": {"energy_over_the_terrace_site_eV": -0.572, "nearest_neighbours_A": "3 Co at 2.48, 2 Co at 2.54", "distance_beyond_the_edge's_row_A": 2.23, "height_over_the_edge's_row_A": 0.04, "most_displaced_atom_of_the_slab": "Co, by 0.10 Å", "adatom's_Bader_charge_e": 0.91, "adatom's_Hirshfeld_moment_muB_along_the_top_layer's": -0.12, "change_in_the_work_function_eV": -0.01, "atoms_around_the_adatom_A": "Al 0.00 0.00 0.00; Co -1.28 1.20 -1.75; Co 0.01 -0.95 -2.29; Co 1.29 1.20 -1.75; Co -1.26 -2.14 -0.51; Co 1.27 -2.14 -0.51; Co -2.50 -0.92 -2.19; Co 2.52 -0.92 -2.19; Co 0.01 3.28 -1.29; Co 0.01 0.93 -3.85"}, "saddle along the step's foot": {"energy_over_the_terrace_site_eV": -0.377, "nearest_neighbours_A": "1 Co at 2.32, 1 Co at 2.33, 2 Co at 2.65", "distance_beyond_the_edge's_row_A": 2.16, "height_over_the_edge's_row_A": 0.07, "most_displaced_atom_of_the_slab": "Co, by 0.20 Å", "adatom's_Bader_charge_e": 1.05, "adatom's_Hirshfeld_moment_muB_along_the_top_layer's": -0.12, "change_in_the_work_function_eV": -0.01, "adatom's_rough_share_of_the_motion_along_the_path": 0.9, "atoms_around_the_adatom_A": "Al 0.00 0.00 0.00; Co 0.00 1.38 -1.86; Co 0.00 -2.28 -0.50; Co -1.24 -0.84 -2.19; Co 1.24 -0.84 -2.19; Co -2.49 -2.08 -0.53; Co 2.49 -2.08 -0.52; Co -2.51 1.26 -1.76; Co 2.51 1.26 -1.76; Co -1.26 3.40 -1.32; Co 1.26 3.40 -1.32; Co 0.00 -3.02 -2.75"}}, "clean_surface": {"work_function_eV": {"RPBE": 4.44, "r²SCAN+rVV10": 4.71}, "largest_Hirshfeld_moment_of_an_atom_muB": {"RPBE": 1.9, "r²SCAN+rVV10": 2.01}}, "free_atom": {"moment_muB": {"RPBE": 1.0, "r²SCAN+rVV10": 1.0}}, "run_times": ["r²SCAN+rVV10 relaxation of a bulk metal in the DFT code (2 atoms): 14 s on 8 vCPUs (AMD EPYC).", "r²SCAN+rVV10 relaxation of a clean slab (108 atoms): 947 s on 16 vCPUs (AMD EPYC).", "RPBE relaxation of a bulk metal in the DFT code (2 atoms): 13 s on 8 vCPUs (AMD EPYC).", "RPBE relaxation of a clean slab, 2 runs (108 atoms): 73 to 461 s each on 16 vCPUs (AMD EPYC).", "search for sites and paths on the learned potential PET-OMat-S v1.0.0 (109 atoms): 265 s on 8 vCPUs (AMD EPYC).", "RPBE single points that steer the search in the DFT code, 6 runs (109 atoms): 256 to 526 s each on 16 vCPUs (AMD EPYC, Intel Xeon).", "search for sites and paths on the learned potential PET-OMat-S v1.0.0, corrected to the DFT points so far, 7 runs (109 atoms): 162 to 551 s each on 8 vCPUs (AMD EPYC).", "RPBE points that settle a minimum, and its search for lower states, in the DFT code, 4 runs (109 atoms): 403 to 1,573 s each on 16 vCPUs (AMD EPYC, AMD EPYC 9755, Intel Xeon).", "RPBE points that settle a saddle, and its search for lower states, in the DFT code, 5 runs (109 atoms): 555 to 3,245 s each on 16 vCPUs (Intel Xeon, Intel Xeon Platinum 8375C).", "RPBE single point of a clean slab, with the search for lower states, in the DFT code (108 atoms): 435 s on 16 vCPUs (AMD EPYC).", "RPBE states of a free atom in the DFT code (1 atoms): 41 s on 8 vCPUs (AMD EPYC).", "RPBE single points for the adatom's vibrations in the DFT code, 5 runs (109 atoms): 681 to 1,835 s each on 16 vCPUs (AMD EPYC, Intel Xeon).", "r²SCAN+rVV10 single point of a clean slab, with the search for lower states, in the DFT code (108 atoms): 1,013 s on 16 vCPUs (AMD EPYC).", "r²SCAN+rVV10 states of a free atom in the DFT code (1 atoms): 249 s on 8 vCPUs (AMD EPYC).", "r²SCAN+rVV10 points that settle a minimum, and its search for lower states, in the DFT code, 2 runs (109 atoms): 451 to 652 s each on 32 vCPUs (AMD EPYC, Intel Xeon).", "r²SCAN+rVV10 points that settle a saddle, and its search for lower states, in the DFT code, 4 runs (109 atoms): 1,149 to 2,036 s each on 32 vCPUs (AMD EPYC, Intel Xeon).", "r²SCAN+rVV10 single points that steer the search in the DFT code, 2 runs (109 atoms): 726 to 994 s each on 16 vCPUs (Intel Xeon).", "r²SCAN+rVV10 points that settle a minimum, and its search for lower states, in the DFT code, 2 runs (109 atoms): 1,624 to 2,865 s each on 16 vCPUs (Intel Xeon)."]}